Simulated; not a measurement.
{"formula": "FeCoRh2", "space_group": "I-4m2", "property": "optical response and colour of a metal", "method": {"name": "r²SCAN", "program": "dft", "known_error": "In our tests on 21 metals, its reflectance near 633 nm missed the measured one by 4 percentage points in the median, but by 19 to 28 in copper, TiN and AuAl₂, and in an earlier test by 38 in VN."}, "notes": ["The spectrum is that of independent particles, without local fields or spin–orbit coupling. The free electrons' damping isn't calculated, but taken as 0.1 eV. The transitions between bands are smeared by 0.1 eV, and their lifetimes, which would smooth peaks and dips, are left out.", "A reflectance is a flat surface's at normal incidence, and the colour is that of its mirror reflection in daylight. They and ε are means over polarisations. The film is free-standing and has that mean ε, and the sunlight is AM1.5G. The sphere is far smaller than the wavelength, and a value for a range is a mean over photon energy.", "These are the figures of the magnetic order that is given, and can change much with that order. The plasma energy and colour can be far off if the moments are false.", "The lowest plasmon is taken as the first energy at which ε₁ rises through zero with an ε₂ under 2, or under 5 if that zero is sharp. The strongest peak of energy loss can lie far higher. Over 8 eV ε₁ often grazes zero, so the plasmon can be many eV wide, and another zero could have counted. Its energy hasn't been tested against measurement.", "The remaining notes are on the crystal's structure and ground state.", "r²SCAN puts the magnetic metals Cr, Fe and Co too low in energy beside many of their compounds, so one that has been made can seem unstable, most of all where that element is among its competing phases.", "r²SCAN can give a metal moments that are too large, or that the real one lacks, and can choose the wrong order."], "caution": "The crystal's structure or ground state is in some doubt; see the notes after the results.", "values": {"unscreened_plasma_energy_of_free_electrons_eV": 4.63, "least_unscreened_plasma_energy_over_polarisations_eV": 4.31, "polarisation_of_plasmon_and_onset": "none, as they are those of the mean ε", "lowest_plasmon_eV": 23.78, "interband_onset_eV": null, "reflectance_percent": {"450 nm": 66, "550 nm": 66, "633 nm": 65, "650 nm": 64}, "permittivity_at_633_nm": {"ε1": -3.7, "ε2": 36}, "interband_ε2": {"0.5 eV": 90, "0.75 eV": 67, "1 eV": 53, "1.25 eV": 47, "1.5 eV": 42, "2 eV": 36, "3 eV": 17, "5 eV": 6.2}, "plasmonic_quality_−ε1/ε2_at_633_nm": 0.1, "colour_CIELAB": {"L*": 85, "a*": -1, "b*": 0, "C*": 1}, "sunlight_absorbed_by_an_opaque_piece_percent": 33, "daylight_through_a_10_nm_film_percent": 12, "width_of_hyperbolic_range_eV": 0.0, "absorption_of_a_small_sphere_in_water_um2_per_um3": {"400 to 700 nm": 10, "700 to 1350 nm": 3.3}, "mean_interband_ε2_from_800_to_2500_nm": 57}, "structure": {"cell": {"a": 3.674, "c": 7.726}, "sites": [["Fe", "2a", 0, 0, 0], ["Co", "2c", 0, 0.5, 0.25], ["Rh", "2b", 0, 0, 0.5], ["Rh", "2d", 0, 0.5, 0.75]], "relaxed_in": "r²SCAN", "starting_structure": "a calculated one from the Alexandria database"}, "ground_state": {"method": "r²SCAN", "program": "dft", "energy_above_hull_meV_per_atom": 97, "magnetic_order": "ferromagnetic"}, "notes_on_the_results": {"notes": ["The free electrons' plasma energy is 4.63 eV (4.8 across c and 4.3 along c). The mean ε₁ first rises through zero at 8.39 eV, but with an ε₂ of 2.2 that is too damped to count as a plasmon. With such a loss a zero counts only if its width is under a fifth of its energy, and this one's width is 3.00 eV. The lowest zero that is sharp, or has little loss, is the plasmon at 23.78 eV.", "The mean ε₂ of the transitions between bands is already over 1 at 0.3 eV, the lowest energy that is looked at, so no onset is given. A clear window, in which it stays under 1 just above the plasmon, is looked for only where the plasmon lies under 5 eV.", "At 633 nm, by axis, ε is −5.6 + 35i across c and 0.10 + 39i along c.", "The absorption of a small sphere of it in water has no strong, clear peak between 0.5 and 5 eV, but rises to 84 μm² per μm³ by 5 eV. The sphere's plasmon needs ε₁ near −3.5 and a small ε₂.", "From 1.47 eV to 1.96 eV, ε₁ is negative for one polarisation and positive for another, and that is the widest of several such stretches. But to count as hyperbolic it has to be larger in size than ε₂ in both, and no such range is 0.05 eV wide. Within that stretch it comes nearest at 1.72 eV, where ε is −7.3 + 38i across c and 4.6 + 35i along c.", "The remaining notes are on the crystal's structure and ground state.", "The ground state leaves out spin–orbit coupling, which is strong on Rh, and can change or remove the moments, and with them the order and any gap."]}, "run_times": {"this_property": ["r²SCAN single point with independent-particle optics (4 atoms, 3,888 k-points, 972-point k-mesh for the optics, 76 bands, k·p interpolation between the k-points, spin-polarised): 4.3 min on 4 vCPUs (Intel Xeon)."]}}